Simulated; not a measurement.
{"formula": "ZnMnRuO6", "space_group": "P4_2nm", "property": "dielectric response", "method": {"name": "PBEsol+U (U = 3.9 eV on Mn and 3.5 eV on Ru) perturbation theory, at 0 K, in its magnetic order", "program": "dft", "known_error": "In our tests of PBEsol on magnetic insulators, nearly all with a U, the electronic permittivity was typically 17% above the measured one (17 crystals, whose mean errors ran from 5 to 40%), and the static one typically 15% off, mostly too high, and at worst by about 43% (19, many measured at room temperature), but no tested crystal had a moment on a 4d or 5d metal."}, "notes": ["The remaining notes are on the crystal's structure and ground state.", "r²SCAN+U can choose the wrong magnetic order, or give one to a crystal that really has none."], "caution": "Some of these results are doubtful; see the notes after them.", "structure": {"cell": {"a": 4.513, "c": 8.928}, "sites": [["Zn", "2a", 0, 0, 0], ["Mn", "2a", 0, 0, 0.3342], ["Ru", "2a", 0, 0, 0.6697], ["O", "4c", 0.1863, 0.1863, 0.4986], ["O", "4c", 0.2074, 0.2074, 0.8232], ["O", "4c", 0.2037, 0.2037, 0.1744]], "relaxed_in": "r²SCAN+U (U = 1.7 eV on Mn)", "starting_structure": "a calculated one from the Alexandria database"}, "values": {"static_permittivity": null, "electronic_permittivity": null, "ionic_permittivity": null, "refractive_index": null, "principal_refractive_indices": null, "birefringence": null, "reflectance_below_the_gap": null, "electronic_polarisability_Å3_per_formula_unit": null, "static_permittivity_tensor": null, "electronic_permittivity_tensor": null, "born_charges_e": null, "infrared_active_frequencies_cm-1": null, "permittivity_that_each_adds": null, "other_optical_frequencies_cm-1": null, "highest_polar_longitudinal_frequency_cm-1": null}, "ground_state": {"method": "r²SCAN+U", "program": "dft", "energy_above_hull_meV_per_atom": 73, "magnetic_order": "antiferromagnetic"}, "notes_on_the_results": {"notes": ["In r²SCAN+U the gap is under 0.3 eV, so the crystal was relaxed again in PBEsol+U, with a U of 3.9 eV on Mn and 3.5 eV on Ru. These results are for that crystal, and the structure that is given is the one from which it began. The new cell is 0.2% smaller, and its gap on the k-mesh is 0.17 eV.", "The numbers that follow are only as calculated, and are too unsure to count as results. In PBEsol+U the least direct gap is only 0.21 eV, under our limit of 0.3 eV, below which the response to a field may not be converged.", "The k-mesh may be coarse for the vibrations. It wasn't refined further, since a small error in their forces would change the static permittivity by under 4%.", "Electronic permittivity ε∞, with the ions held: 23.60 in the plane of a and b and 21.00 along c, with a mean of 22.73. Well below the gap and above the vibrations, the mean gives a refractive index of 4.768, and the birefringence is 0.275, with the lower index for a field along c. The least direct gap is only 0.21 eV in PBEsol+U, whose gaps are usually too narrow, so the electronic permittivity and the figures that grow with it may be too large. In our tests r²SCAN's ε∞ was 7% above measurement in GaAs, but 29% in Cu₂O, whose band edge has d states.", "Born charges in e, as means over directions: Zn +2.90 (principal values +2.58, +3.01 and +3.11), Mn +5.46 (principal values +3.88, +6.00 and +6.49), Ru +7.52 (principal values +6.95, +7.00 and +8.62), O1 −2.47 (principal values −4.28, −2.40 and −0.71), O2 −3.00 (principal values −6.05, −1.98 and −0.97), O3 −2.47 (principal values −4.74, −1.47 and −1.21). For a shift and a field along c they are +3.01, +6.00, +8.62, −4.25, −2.95 and −1.61.", "Static permittivity, with the ions free and the cell held: 38.6 in the plane of a and b and 34.9 along c, with a mean of 37.4. Of the 14.6 that the ions add to the mean permittivity, 2.98 comes from the vibration at 446 cm⁻¹ (kinetic energy 76% O and 18% Ru), 2.84 from that at 580 cm⁻¹ (86% O) and 1.88 from that at 318 cm⁻¹ (58% O and 39% Mn). The lowest vibration that adds 0.1 or more is at 111 cm⁻¹ (55% Zn, 32% Ru and 11% O), and adds 0.23. The polar vibrations' mean frequency, weighted by what each adds and taken over inverse squares, is 301 cm⁻¹.", "Optical vibrations at Γ, without the longitudinal shift, run from 98 to 734 cm⁻¹, and number 51. The lowest optical vibration's kinetic energy is 100% O, and the highest one's 98% O. With the field that a long polar wave brings, the highest frequency in any direction is 735 cm⁻¹.", "The remaining notes are on the crystal's structure and ground state.", "The crystal has moments on Ru, which has no U, and in our tests on such compounds so narrow a gap in r²SCAN+U was typically a seventh of HSE06's.", "The ground state leaves out spin–orbit coupling, which is strong on Ru, and can change or remove the moments, and with them the order and any gap."]}, "run_times": {"this_property": ["PBEsol+U single point, 6 runs (36 atoms, 32 k-points, spin-polarised): 18 to 32 s each on 4 vCPUs (Intel Xeon), summing to 2.5 min.", "PBEsol+U single point, 2 runs (36 atoms, spin-polarised): 30 s (128 k-points) and 34 s (147 k-points) on 16 vCPUs (Intel Xeon).", "PBEsol+U search for the lowest filling of the orbitals (36 atoms, 9 k-points, spin-polarised, light settings): 40 s on 4 vCPUs (Intel Xeon).", "PBEsol+U relaxation (36 atoms, 75 k-points, spin-polarised, 5 steps): 48 s on 16 vCPUs (Intel Xeon).", "PBEsol+U single point with band energies, 2 runs (36 atoms, 147 k-points, spin-polarised): 33 s (bands at 17 k-points) and 61 s (bands at 39 k-points) on 16 vCPUs (Intel Xeon).", "PBEsol+U DFPT Γ-point phonons, permittivity and Born charges with their ground state (36 atoms, 147 k-points, 320-point k-mesh for the field's response in a reduced basis, spin-polarised): 2.8 h on 32 vCPUs (Intel Xeon).", "PBEsol+U DFPT permittivity and Born charges with their ground state (36 atoms, 512 k-points, further k-points of its own for the field's response, spin-polarised): 12 min on 16 vCPUs (Intel Xeon).", "Together these used 93 vCPU-hours."]}}